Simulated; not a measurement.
{"formula": "Tl8SnO6", "space_group": "R-3", "property": "relaxed structure and formation energy", "method": {"name": "r²SCAN+rVV10", "program": "our DFT code", "known_error": "On layered crystals in our tests, it missed measured formation enthalpies by 0.08 eV per atom and volumes by 1.9% on average. Its competing phases and elements may have used any of our builds. Put on one zero, their energies agreed within 0.13 meV per atom in nine of ten, but about one magnetic run in fifty ended in another state."}, "notes": ["The values with spin–orbit coupling rest on a further run, with no atom moved. All the others leave it out. In our tests on six compounds, our DFT code and VASP differed by 0.01 eV per atom on average in the coupling's effect on the formation energy.", "The hull is built from a list of measured and predicted phases of these elements, in the same method. Most of those were relaxed by a learned potential and then loosely by DFT, which in a few left the potential's cell as it was.", "Without spin–orbit coupling, which lowers free atoms of Tl, Pb, Bi and Po, the cohesive energy is too high.", "A label such as Tl1 counts that element's sites, in the structure's order.", "The formation energy is relative to hcp Tl, grey Sn and O₂ molecules.", "Our list of phases has no other structure of this formula, so none was compared."], "caution": "Some of these results are doubtful; see the notes after them.", "values": {"formation_energy_eV_per_atom": -0.89, "energy_above_hull_meV_per_atom": 56, "cohesive_energy_eV_per_atom": 3.52, "band_gap_eV": 1.03, "gap_is_direct": false, "least_direct_gap_eV": 1.39, "density_g_per_cm3": 10.0, "volume_Å3_per_atom": 20.47, "magnetic_order": "none", "formation_energy_with_spin_orbit_eV_per_atom": -0.827, "band_gap_with_spin_orbit_eV": 0.95, "least_direct_gap_with_spin_orbit_eV": 1.3, "dimensions_of_bonding": 2, "is_polar": false, "nearest_neighbours_Å": {"Sn–O": 2.1, "Tl–O": 2.33}, "neighbours": {"Tl1": "6 O (3 at 2.67 and 3 at 2.94 Å) and 3 Tl at 3.38 Å", "Tl2": "2 O at 2.33 and 2.50 Å (73° apart) and 2 Tl at 3.38 and 3.46 Å [1 more O at 3.11 Å]", "Sn": "6 O at 2.10 Å [SnO₆ octahedron, angles 87 to 93°]", "O": "1 Sn at 2.10 Å and 4 Tl at 2.33 to 2.94 Å"}, "shortest_distances_of_other_pairs_Å": {"Tl–Sn": 3.46}, "lowest_mixture_of_other_formulas": [{"formula": "Tl2O", "space_group": "R-3m", "share_of_atoms": 0.6, "formation_energy_eV_per_atom": -0.68, "structure_is_from": "the Materials Project"}, {"formula": "Tl2SnO3", "space_group": "Pnma", "share_of_atoms": 0.4, "formation_energy_eV_per_atom": -1.346, "structure_is_from": "the Materials Project"}], "energy_above_that_mixture_meV_per_atom": 56}, "structure": {"cell": {"a": 6.536, "c": 24.895}, "sites": [["Tl", "6c", 0, 0, 0.3322], ["Tl", "18f", 0.0078, 0.3582, 0.4419], ["Sn", "3a", 0, 0, 0], ["O", "18f", 0.0395, 0.7673, 0.0516]], "relaxed_in": "r²SCAN+rVV10", "before_relaxation": {"source": "a calculated one from the Open Quantum Materials Database", "space_group": "R-3", "cell": {"a": 6.669, "c": 24.217}, "sites": [["Tl", "6c", 0, 0, 0.3332], ["Tl", "18f", 0.0056, 0.3537, 0.444], ["Sn", "3a", 0, 0, 0], ["O", "18f", 0.0299, 0.7628, 0.0534]]}}, "notes_on_the_results": {"notes": ["DFT reaches this structure both by itself and after a learned potential has taken the relaxation's first steps. No distortion of lower symmetry was looked for, except any that an order of spins or orbitals brings, so the crystal may be unstable against one.", "Through its 6 O, Tl1 shares edges with 3 Tl and 3 Sn, and corners with 12 Tl (Tl–O–Tl 76 to 162°). Through its 2 O, Tl2 shares an edge with 1 Sn, and corners with 6 Tl (Tl–O–Tl 76 to 162°). Through its 6 O, Sn shares edges with 12 Tl.", "The strongest bonds, judged by their lengths, form layers, and the shortest contact between those is Tl–Tl at 3.46 Å.", "No moments survive from a start with parallel spins.", "The band gap is indirect, from a point near k = (0.4, −0.21, 0.93) to the zone-boundary point k = (0, 0, 1.5). The least direct gap lies at the zone-boundary point k = (0, 0, 1.5). Here k is in the reciprocal axes of the conventional cell.", "At its size, the gap in r²SCAN+rVV10 is typically 20 to 40% too narrow, by our tests, and can be under half the real one."]}, "run_times": {"relaxation_and_ground_state": ["The learned potential PET-MAD, first guess at the structure, which DFT may not use (15 atoms): 13 s on 4 vCPUs (Intel Xeon).", "Our DFT code, r²SCAN+rVV10 single point, 3 runs (15 atoms): from 7 s (25 k-points) to 24 s (32 k-points, spin-polarised) on 4 vCPUs (Intel Xeon), summing to 53 s.", "Our DFT code, r²SCAN+rVV10 relaxation, 3 runs (15 atoms): from 8 s (25 k-points, 5 steps) to 16 s (32 k-points, 8 steps) on 16 vCPUs (Intel Xeon), summing to 37 s.", "Our DFT code, r²SCAN+rVV10 single point with band energies (15 atoms, 32 k-points, bands at 51 k-points): 10 s on 16 vCPUs (Intel Xeon).", "Our DFT code, r²SCAN+rVV10 single point with band energies, 2 runs (15 atoms, 32 k-points): 14 s (bands at 18 k-points) and 15 s (bands at 15 k-points) on 4 vCPUs (Intel Xeon).", "Our DFT code, r²SCAN+rVV10+SOC single point with band energies (15 atoms, 25 k-points, bands at 10 k-points): 13 s on 16 vCPUs (Intel Xeon).", "Together these used 22 vCPU-minutes."]}}